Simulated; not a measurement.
{"formula": "CaSnO2S", "space_group": "P4mm", "property": "surface energy and band edges", "of": {"face": "(0 0 1)", "terminations": ["half a plane of S, with Ca at 1.28 Å beneath it as cut", "half a plane of S, with Sn at 2.36 Å beneath it as cut"]}, "method": {"name": "r²SCAN on a slab", "program": "dft"}, "notes": ["The cut leaves half of one plane on each side, and a face that ends in a whole plane can have very different values.", "The cut breaks 13.6 Ca–S (3.00 Å) and 3.4 Sn–S (2.36 Å) bonds per nm², for the two new faces together.", "The slab's two sides differ, so its energy and stress are their means, and any pair of numbers is in the order of the terminations.", "The slab is bare and stoichiometric. A learned potential (PET-OMat) chose its cut.", "The values leave out spin–orbit coupling.", "The remaining notes are on the crystal's structure and ground state.", "The gap in r²SCAN is typically 20 to 30% too narrow, by our tests."], "caution": "Some of these results are doubtful; see the notes after them.", "structure": {"cell": {"a": 3.842, "c": 5.791}, "sites": [["Ca", "1a", 0, 0, 0], ["Sn", "1b", 0.5, 0.5, 0.3708], ["O", "2c", 0.5, 0, 0.2438], ["S", "1b", 0.5, 0.5, 0.7784]], "relaxed_in": "r²SCAN", "starting_structure": "a calculated one from the Open Quantum Materials Database", "slab": {"atoms": 40, "thickness_A": 23.2, "surface_cell": {"a": 5.43, "b": 5.43, "gamma": 90.0}}}, "values": {"mean_surface_energy_J_per_m2": null, "ionisation_energy_eV": null, "electron_affinity_eV": null}, "ground_state": {"method": "r²SCAN", "program": "dft", "energy_above_hull_meV_per_atom": 22, "magnetic_order": "none"}, "notes_on_the_results": {"notes": ["Those differ slightly, which adds to the error of any difference between the runs, and can by itself fail a check.", "As cut, the slab has an electric field inside, from a polar cut or from charge that passes between its sides, and it wasn't relaxed. Another termination of this face needn't have one. Such a field tilts a slab's levels, and makes its energy depend on its thickness. So its figures are unreliable, and none is given as a value."], "on_the_method": {"known_error": "None applies, since it gives no value."}}, "run_times": {"this_property": ["The learned potential PET-OMat, first guess at the structure, which DFT may not use (5 atoms): 11 s on 4 vCPUs (AMD EPYC).", "The learned potential PET-OMat, screening and relaxations of candidate slabs, 5 runs (at most 128 atoms): from 44 s (1 face) to 3.9 min (12 faces) on 16 vCPUs, summing to 7.8 min.", "r²SCAN single point, 17 runs: from 9 s (10 atoms, 1,200 k-points) to 2.0 min (45 atoms, 75 k-points, cell with vacuum) on 16 vCPUs, summing to 13 min.", "r²SCAN single point, 13 runs: from 8 s (10 atoms, 80 k-points) to 2.1 min (40 atoms, 16 k-points, cell with vacuum) on 4 vCPUs (Intel Xeon), summing to 8.3 min.", "r²SCAN relaxation in a fixed cell, 6 runs (cell with vacuum): from 14 s (20 atoms, 15 k-points, 6 steps) to 67 s (60 atoms, 12 k-points, 7 steps) on 16 vCPUs, summing to 3.4 min.", "r²SCAN single point with band energies, 3 runs (cell with vacuum): from 35 s (30 atoms, 40 k-points, bands at 33 k-points) to 3.4 min (80 atoms, 8 k-points, bands at 18 k-points) on 16 vCPUs, summing to 4.9 min.", "r²SCAN single point with band energies, 2 runs (5 atoms, bands at 1 k-point): 10 s (108 k-points) and 12 s (245 k-points) on 4 vCPUs (Intel Xeon).", "HSE06 single point with band energies (5 atoms, 245 k-points, bands at 3 k-points): 10 s on 16 vCPUs (AMD EPYC).", "HSE06 single point, 3 runs (cell with vacuum): from 54 s (20 atoms, 15 k-points) to 5.2 min (60 atoms, 6 k-points) on 16 vCPUs (Intel Xeon), summing to 8.7 min.", "r²SCAN single point (40 atoms, 16 k-points, cell with vacuum): 3.2 min on 4 vCPUs (Intel Xeon).", "r²SCAN single point (40 atoms, 100 k-points, cell with vacuum): 54 s on 16 vCPUs (AMD EPYC).", "Together these used 11 vCPU-hours.", "These runs were for 8 cuts of its faces together."]}}